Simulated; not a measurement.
{"material": "amorphous SiO₂/largely crystalline HfO₂ with an oxide layer of 50% B and 50% Ca, at 10.9×10¹⁴ cations/cm²", "family": "thinner and thicker dipole layers between amorphous silica and largely crystalline hafnia", "design": {"dopant": "B", "codopant": "Ca", "share": 50, "cations": 12}, "added_cations_1e14_per_cm2": {"B": 5.44, "Ca": 5.44}, "method": "Learned potentials made this structure. NEP89 quenched the two films, and PET-MAD relaxed them, and then, with every mass set to 25 u, melted the middle of the stack at 5000 K, held it at 3200 K for 4.5 ps, cooled it to 1400 K in 9 ps and then to 100 K, and relaxed it. r²SCAN at 500 eV (PAW, Γ point, dipole correction) then relaxed it for up to 12 steps, towards 0.12 eV/Å. Atoms tagged 0 stayed where the potentials put them, and those tagged 2 moved as one body. The undoped stacks' and crystalline oxides' values were calculated beforehand in the DFT code, with the same PAW files. A threshold shift is the vacuum step of a blank, which is the same stack with a layer of HfO₂, less this stack's. The blank's layer has as many cations as this one. What HSE06 adds to the blank is taken from a blank with eight. No cell was tested for whether bonds still join the silica to the hafnia.", "check_against_measurements": "At this dose the method failed its check. With La, Al and Y, mean shifts from the blank were 0.37 V off, where predicting no shift gives 0.29, though the three came out in the measured order. From the stack with no layer, which wasn't the check's zero, they were 0.20 V off. The measured values were interpolated or scaled from other doses, and the other elements and quantities are unchecked at this one. No measured shift was compared for B. No measured shift was compared for Ca.", "limits": "There is no silicon channel, gate metal or fixed charge, and the layer was put at the interface by hand. The potentials have no explicit long-range electrostatics. PET-MAD's energies favour large dipoles more than r²SCAN's do, so it probably exaggerates differences between layers. The slab's free faces can set its gap. The melt's height is fixed by an assumed volume for each oxide, which the added thickness mostly repeats.", "note": "This is one small glass. Its step scatters from glass to glass by 0.6 to 1.2 V, depending on the layer, so only the mean of many is a prediction. A state's shares are as the DFT code divides it among the atoms, and another division would give other shares.", "zero_of_the_shifts": "The blank only adds HfO₂ to HfO₂, which should shift nothing, yet its vacuum step lies 0.41 ± 0.05 V from that of the stack with no layer, for an unknown cause. So the zero of these shifts is unsure by about that much, and those from the blank were mostly more negative than the measured ones.", "threshold_shift_of_all_cells_V": {"mean": -0.853, "standard_error": 0.074, "cells": 128, "mean_from_the_stack_with_no_layer": -0.443}, "r2SCAN": {"vacuum_step_hafnia_less_silica_eV": -0.009, "slab_gap_eV": 4.191, "highest_filled_state_shares": {"O": 0.96, "Si": 0.0, "Hf": 0.04, "Ca": 0.0, "B": 0.0}, "lowest_empty_state_shares": {"O": 0.69, "Si": 0.14, "Hf": 0.02, "Ca": 0.11, "B": 0.03}, "threshold_shift_V": -1.345, "largest_force_left_eV_per_angstrom": 0.098, "dopants": {"B": {"effective_coordination_number": 2.95, "oxygen_bond_angstrom": 1.371, "share_of_its_oxygens_on_Si": 0.33, "share_of_its_oxygens_on_Hf": 0.5}, "Ca": {"effective_coordination_number": 5.33, "oxygen_bond_angstrom": 2.365, "share_of_its_oxygens_on_Si": 0.36, "share_of_its_oxygens_on_Hf": 0.52}}, "Si_O_Si_bridges": 42, "oxygens_on_one_Si": 12, "O_O_bonds": 0}, "structure_from_the_learned_potentials": {"cell_angstrom": [10.5, 10.5, 30.0], "elements": "O O O O Si Si O Si Si Si Si O O Si O O O O Si O O O Si O O O Si Si O Si Si Si Si O O O O Si O O O Si O Si O O O O Si O O O O O O Si Si O Si O O O O O Si O O O O Si O O Hf O O O O O O O O O O O O O O Hf O Hf O Hf O O Hf O O O O O Hf Hf O Hf O O O O O Hf O Hf Hf Hf O Hf O Hf O Hf O O O O O O Hf Hf Hf O Hf O O O Hf Hf Hf O O O O Hf Hf O Ca B O B O O Ca O O O B Ca B B O B O Ca Ca O O O O O O O Ca", "tags": "111001101011111101001001001001000101011101111011100000110100111010100101112111121122211222112212121121212222222112221212121211122212112121121112111111111111111111111111111", "positions_angstrom": [[1.842, 3.293, 10.696], [0.147, 5.989, 17.211], [0.107, 5.839, 13.706], [1.158, 9.436, 7.475], [10.282, 9.322, 8.281], [6.459, 5.939, 12.773], [4.464, 8.614, 12.979], [3.871, 9.848, 6.789], [10.013, 4.393, 14.066], [7.702, 5.45, 6.74], [3.538, 0.351, 9.606], [4.025, 6.99, 10.937], [1.249, 5.673, 11.258], [9.897, 7.365, 17.525], [1.118, 10.011, 12.369], [9.779, 3.619, 12.681], [6.388, 6.367, 6.541], [10.25, 1.717, 11.024], [8.786, 3.986, 9.134], [4.925, 8.612, 6.619], [10.267, 4.525, 9.438], [4.45, 1.598, 9.11], [5.206, 7.167, 7.302], [9.048, 9.842, 12.134], [5.641, 7.363, 8.867], [8.546, 9.056, 5.701], [3.867, 7.18, 12.546], [4.771, 2.083, 7.597], [7.656, 3.997, 6.006], [1.239, 4.633, 10.057], [1.164, 9.407, 5.863], [3.706, 4.853, 8.197], [9.131, 0.048, 6.104], [4.81, 4.94, 9.397], [3.899, 6.18, 7.262], [8.214, 3.397, 10.533], [9.299, 10.493, 7.734], [9.03, 2.589, 11.685], [4.586, 0.746, 13.355], [7.348, 7.004, 13.465], [9.624, 7.906, 7.82], [10.418, 9.292, 11.528], [2.36, 7.062, 13.086], [7.85, 0.086, 12.896], [4.202, 10.209, 10.921], [0.422, 7.996, 5.455], [2.045, 0.828, 10.008], [6.449, 6.011, 11.14], [5.269, 6.345, 10.082], [3.931, 3.467, 7.365], [6.352, 2.299, 7.465], [4.395, 0.877, 6.554], [0.125, 0.099, 5.397], [2.744, 9.601, 5.604], [9.54, 8.309, 16.298], [1.379, 1.82, 11.093], [9.46, 7.758, 6.185], [10.488, 7.754, 11.974], [7.792, 2.586, 6.811], [8.871, 6.288, 5.965], [4.809, 5.992, 13.201], [8.015, 1.682, 12.543], [6.781, 4.401, 13.312], [8.246, 1.367, 5.822], [4.936, 10.01, 12.327], [8.867, 2.793, 8.023], [1.954, 1.666, 12.618], [2.251, 5.004, 8.896], [7.91, 5.144, 8.346], [0.915, 6.584, 12.522], [3.472, 9.816, 8.377], [10.47, 9.379, 9.903], [1.918, 2.751, 19.1], [1.344, 10.17, 17.291], [1.452, 9.508, 24.6], [3.044, 7.59, 18.967], [6.52, 10.048, 12.144], [8.819, 1.405, 16.852], [5.632, 6.122, 20.739], [6.694, 6.01, 24.602], [5.489, 9.632, 20.684], [3.085, 4.557, 18.803], [1.766, 7.758, 22.783], [9.509, 9.513, 24.55], [9.506, 6.017, 24.557], [6.778, 9.208, 17.28], [0.748, 2.766, 20.901], [5.546, 0.76, 24.171], [4.296, 4.267, 22.59], [8.138, 6.013, 23.081], [8.198, 9.228, 20.949], [4.442, 7.828, 20.486], [4.296, 0.76, 22.585], [7.022, 4.262, 22.787], [7.086, 5.84, 19.237], [7.021, 0.761, 22.786], [3.052, 6.014, 20.921], [4.252, 6.02, 24.548], [8.321, 6.009, 20.938], [0.497, 7.902, 18.673], [5.55, 4.262, 24.174], [4.238, 0.701, 20.017], [7.02, 7.762, 22.789], [4.391, 4.509, 20.442], [1.769, 0.76, 22.783], [9.548, 0.762, 22.596], [9.508, 2.511, 24.551], [6.695, 9.512, 24.603], [1.767, 4.264, 22.777], [2.884, 9.509, 23.067], [4.253, 9.513, 24.54], [10.243, 1.031, 20.627], [2.992, 0.665, 16.796], [0.304, 0.76, 24.178], [9.548, 4.264, 22.598], [5.546, 7.761, 24.175], [1.85, 0.831, 19.746], [0.304, 4.26, 24.178], [6.058, 7.865, 19.018], [0.302, 7.759, 24.181], [3.715, 1.98, 18.214], [1.45, 6.006, 24.601], [0.326, 9.496, 20.607], [1.451, 2.514, 24.594], [8.463, 4.454, 18.868], [3.53, 2.615, 20.73], [7.022, 9.8, 19.401], [2.887, 6.011, 23.069], [8.136, 9.512, 23.079], [4.254, 2.512, 24.539], [9.688, 4.209, 20.486], [6.695, 2.511, 24.598], [4.419, 10.145, 15.568], [3.071, 9.412, 20.91], [8.138, 2.511, 23.077], [1.88, 9.368, 19.135], [2.885, 2.513, 23.065], [6.055, 0.968, 19.011], [8.672, 2.462, 20.968], [9.549, 7.758, 22.597], [0.366, 6.133, 20.632], [1.65, 6.05, 19.117], [9.676, 7.815, 20.519], [4.296, 7.76, 22.587], [10.233, 10.357, 15.7], [1.789, 3.486, 15.719], [8.598, 4.378, 14.925], [4.429, 0.704, 14.73], [4.31, 1.903, 15.396], [7.847, 10.351, 14.49], [4.425, 3.583, 13.868], [6.563, 6.766, 17.026], [0.614, 4.288, 18.941], [1.684, 0.339, 14.596], [9.294, 1.209, 18.103], [4.563, 3.834, 17.103], [6.394, 7.932, 17.657], [7.241, 4.126, 14.629], [0.509, 3.619, 15.09], [1.603, 0.479, 13.274], [5.744, 4.344, 18.947], [7.548, 8.116, 15.263], [9.713, 3.826, 17.151], [8.661, 7.354, 18.671], [2.867, 4.185, 15.351], [3.722, 10.039, 18.369], [6.369, 3.618, 15.5], [1.746, 2.581, 16.78], [10.287, 1.987, 18.63], [8.875, 0.25, 18.99], [6.617, 0.905, 16.476]]}, "structure_after_r2SCAN": {"cell_angstrom": [10.5, 10.5, 30.0], "elements": "O O O O Si Si O Si Si Si Si O O Si O O O O Si O O O Si O O O Si Si O Si Si Si Si O O O O Si O O O Si O Si O O O O Si O O O O O O Si Si O Si O O O O O Si O O O O Si O O Hf O O O O O O O O O O O O O O Hf O Hf O Hf O O Hf O O O O O Hf Hf O Hf O O O O O Hf O Hf Hf Hf O Hf O Hf O Hf O O O O O O Hf Hf Hf O Hf O O O Hf Hf Hf O O O O Hf Hf O Ca B O B O O Ca O O O B Ca B B O B O Ca Ca O O O O O O O Ca", "tags": "111001101011111101001001001001000101011101111011100000110100111010100101112111121122211222112212121121212222222112221212121211122212112121121112111111111111111111111111111", "positions_angstrom": [[1.831, 3.258, 10.643], [-0.106, 5.93, 16.996], [0.069, 5.841, 13.68], [1.158, 9.436, 7.475], [10.282, 9.322, 8.281], [6.422, 5.86, 12.736], [4.518, 8.566, 12.939], [3.871, 9.848, 6.789], [9.931, 4.4, 13.989], [7.702, 5.45, 6.74], [3.523, 0.354, 9.596], [4.0, 6.974, 10.909], [1.292, 5.622, 11.289], [9.695, 7.306, 17.376], [1.117, 9.999, 12.297], [9.719, 3.664, 12.577], [6.388, 6.367, 6.541], [10.219, 1.712, 10.977], [8.786, 3.986, 9.134], [4.925, 8.612, 6.619], [10.256, 4.537, 9.459], [4.45, 1.598, 9.11], [5.206, 7.167, 7.302], [9.052, 9.808, 12.154], [5.641, 7.363, 8.867], [8.546, 9.056, 5.701], [3.856, 7.152, 12.523], [4.771, 2.083, 7.597], [7.656, 3.997, 6.006], [1.242, 4.624, 10.059], [1.164, 9.407, 5.863], [3.706, 4.853, 8.197], [9.131, 0.048, 6.104], [4.813, 4.932, 9.385], [3.899, 6.18, 7.262], [8.159, 3.375, 10.49], [9.299, 10.493, 7.734], [8.994, 2.579, 11.634], [4.591, 0.7, 13.299], [7.348, 6.878, 13.442], [9.624, 7.906, 7.82], [10.405, 9.262, 11.509], [2.346, 7.093, 13.07], [7.808, 0.061, 12.834], [4.16, 10.181, 10.9], [0.422, 7.996, 5.455], [2.022, 0.817, 9.962], [6.441, 5.993, 11.107], [5.258, 6.341, 10.072], [3.931, 3.467, 7.365], [6.352, 2.299, 7.465], [4.395, 0.877, 6.554], [0.125, 0.099, 5.397], [2.744, 9.601, 5.604], [9.333, 8.287, 16.173], [1.347, 1.797, 11.052], [9.46, 7.758, 6.185], [10.496, 7.718, 11.906], [7.792, 2.586, 6.811], [8.871, 6.288, 5.965], [4.774, 5.938, 13.149], [8.004, 1.653, 12.491], [6.688, 4.299, 13.219], [8.246, 1.367, 5.822], [4.942, 9.97, 12.273], [8.867, 2.793, 8.023], [1.922, 1.649, 12.578], [2.251, 5.004, 8.896], [7.91, 5.144, 8.346], [0.912, 6.569, 12.516], [3.472, 9.816, 8.377], [10.447, 9.384, 9.89], [1.718, 2.703, 18.964], [1.162, 10.134, 17.164], [1.227, 9.478, 24.448], [2.843, 7.555, 18.837], [6.517, 10.025, 12.009], [8.684, 1.39, 16.694], [5.413, 6.091, 20.592], [6.469, 5.98, 24.451], [5.288, 9.602, 20.556], [2.898, 4.513, 18.653], [1.541, 7.728, 22.631], [9.284, 9.483, 24.398], [9.281, 5.987, 24.406], [6.57, 9.194, 17.155], [0.531, 2.728, 20.758], [5.322, 0.73, 24.019], [4.072, 4.237, 22.438], [7.914, 5.984, 22.929], [7.991, 9.199, 20.793], [4.246, 7.81, 20.346], [4.071, 0.73, 22.433], [6.797, 4.232, 22.635], [6.875, 5.806, 19.098], [6.796, 0.732, 22.635], [2.825, 5.963, 20.766], [4.027, 5.99, 24.396], [8.097, 5.968, 20.784], [0.302, 7.827, 18.518], [5.325, 4.232, 24.023], [4.022, 0.668, 19.902], [6.795, 7.732, 22.637], [4.187, 4.472, 20.3], [1.544, 0.73, 22.631], [9.324, 0.732, 22.445], [9.283, 2.482, 24.4], [6.47, 9.482, 24.451], [1.542, 4.234, 22.625], [2.659, 9.48, 22.915], [4.028, 9.483, 24.388], [10.031, 0.997, 20.495], [2.841, 0.583, 16.685], [0.079, 0.73, 24.026], [9.323, 4.234, 22.446], [5.321, 7.731, 24.023], [1.67, 0.788, 19.615], [0.08, 4.231, 24.026], [5.842, 7.838, 18.877], [0.077, 7.729, 24.029], [3.526, 1.922, 18.106], [1.226, 5.977, 24.449], [0.112, 9.456, 20.438], [1.226, 2.484, 24.442], [8.26, 4.428, 18.711], [3.315, 2.589, 20.601], [6.807, 9.778, 19.267], [2.662, 5.982, 22.918], [7.912, 9.482, 22.927], [4.029, 2.482, 24.387], [9.472, 4.174, 20.339], [6.47, 2.481, 24.447], [4.264, 10.039, 15.454], [2.865, 9.377, 20.763], [7.914, 2.481, 22.925], [1.672, 9.319, 18.995], [2.661, 2.483, 22.913], [5.853, 0.947, 18.876], [8.454, 2.427, 20.803], [9.324, 7.729, 22.445], [0.145, 6.103, 20.504], [1.472, 6.007, 19.035], [9.458, 7.78, 20.371], [4.071, 7.73, 22.435], [10.069, 10.304, 15.594], [1.678, 3.407, 15.562], [8.502, 4.346, 14.815], [4.357, 0.62, 14.669], [4.257, 1.814, 15.344], [7.716, 10.326, 14.413], [4.374, 3.427, 13.75], [6.331, 6.759, 16.868], [0.421, 4.263, 18.808], [1.584, 0.316, 14.541], [9.125, 1.184, 17.957], [4.36, 3.767, 16.997], [6.174, 7.916, 17.521], [7.161, 4.029, 14.535], [0.39, 3.558, 14.973], [1.556, 0.46, 13.225], [5.548, 4.302, 18.813], [7.322, 8.123, 15.179], [9.545, 3.784, 17.028], [8.459, 7.306, 18.52], [2.764, 4.062, 15.135], [3.536, 9.979, 18.247], [6.307, 3.487, 15.399], [1.632, 2.535, 16.637], [10.123, 1.947, 18.489], [8.658, 0.238, 18.832], [6.478, 0.958, 16.431]]}, "run_times": ["melt and quench of 2 cells with the learned potential PET-MAD, 64 runs (171 atoms): 2,069 to 6,524 s each on 4 vCPUs (AMD EPYC, Intel Xeon).", "r²SCAN relaxation, 128 runs (171 atoms): 123 to 849 s each on 16 vCPUs (AMD EPYC, Intel Xeon).", "HSE06 single point, 4 runs (171 atoms): 473 to 707 s each on 16 vCPUs (AMD EPYC)."]}